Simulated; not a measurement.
{"series": "Ge on Al's site in Al2O3, at each charge, as a scatterer of heat", "what_changes": "the charge", "about": "These values are gathered from the members' own records, and the series may have further members that aren't given here. A pair of members is compared in the methods that have both. The methods disagree on it if two put it in opposite orders, each by more than any stated margin, and it's otherwise too close to tell if one is within that margin. Signs are counted likewise. A percentage is null where the mean size is within the margin. Agreement between methods doesn't show that they're right.", "quantities": [{"quantity": "the thermal resistivity that 1e20 defects per cm³ add at 300 K, in m K/kW", "methods_and_checks": ["Each value is from VASP's force constants in that method, our T-matrix for one defect, and phono3py's Boltzmann equation, with our own sum over the three lowest branches. HSE06 and PBEsol take part of their force constants from r²SCAN, so the three aren't independent. Scattering by free carriers is left out, and for dopants that give them the measured added resistivity is typically four times r²SCAN's. For other impurities r²SCAN's is typically off by a factor of 1.6, either way. Both missed our pass mark of 1.5. Defects nearly always lower the conductivity, so the tally of signs says little here."], "members": [{"member": "a charge of +1", "r²SCAN": 3.85, "HSE06": 3.85, "PBEsol": 4.07}, {"member": "a charge of −1", "r²SCAN": 9.84, "HSE06": 10.0, "PBEsol": 10.1}, {"member": "a charge of −3", "note": "In r²SCAN the guest has moved 0.7 Å off the site of the Al that it replaces, so it isn't a plain substitution.", "r²SCAN": 19.9, "HSE06": 20.0, "PBEsol": 20.9}], "agreement": {"all methods": {"on_each_member's_sign": {"agree": 3, "disagree": 0}, "on_each_pair's_order": {"agree": 3, "disagree": 0}}, "HSE06 against r²SCAN": {"on_each_member's_sign": {"agree": 3, "disagree": 0}, "on_each_pair's_order": {"agree": 3, "disagree": 0}, "mean_difference": 0.0867, "mean_absolute_difference_as_percent_of_the_mean_size": 0.8, "mean_absolute_difference_in_changes_between_members_as_percent_of_their_mean_size": 1.0}, "PBEsol against r²SCAN": {"on_each_member's_sign": {"agree": 3, "disagree": 0}, "on_each_pair's_order": {"agree": 3, "disagree": 0}, "mean_difference": 0.493, "mean_absolute_difference_as_percent_of_the_mean_size": 4.4, "mean_absolute_difference_in_changes_between_members_as_percent_of_their_mean_size": 4.9}}}, {"quantity": "the fall in the conductivity, as a mean over directions, at 300 K with 1e20 defects per cm³, in per cent", "methods_and_checks": ["Each value is from VASP's force constants in that method, our T-matrix for one defect, and phono3py's Boltzmann equation, with our own sum over the three lowest branches. HSE06 and PBEsol take part of their force constants from r²SCAN, so the three aren't independent. Scattering by free carriers is left out, and for dopants that give them the measured added resistivity is typically four times r²SCAN's. For other impurities r²SCAN's is typically off by a factor of 1.6, either way. Both missed our pass mark of 1.5. Defects nearly always lower the conductivity, so the tally of signs says little here."], "members": [{"member": "a charge of +1", "r²SCAN": 13.0, "HSE06": 12.4, "PBEsol": 12.7}, {"member": "a charge of −1", "r²SCAN": 27.7, "HSE06": 26.9, "PBEsol": 26.6}, {"member": "a charge of −3", "note": "In r²SCAN the guest has moved 0.7 Å off the site of the Al that it replaces, so it isn't a plain substitution.", "r²SCAN": 43.6, "HSE06": 42.3, "PBEsol": 42.9}], "agreement": {"margin": 1.0, "all methods": {"on_each_member's_sign": {"agree": 3, "disagree": 0}, "on_each_pair's_order": {"agree": 3, "disagree": 0}}, "HSE06 against r²SCAN": {"on_each_member's_sign": {"agree": 3, "disagree": 0}, "on_each_pair's_order": {"agree": 3, "disagree": 0}, "mean_difference": -0.9, "mean_absolute_difference_as_percent_of_the_mean_size": 3.2, "mean_absolute_difference_in_changes_between_members_as_percent_of_their_mean_size": 2.3}, "PBEsol against r²SCAN": {"on_each_member's_sign": {"agree": 3, "disagree": 0}, "on_each_pair's_order": {"agree": 3, "disagree": 0}, "mean_difference": -0.7, "mean_absolute_difference_as_percent_of_the_mean_size": 2.5, "mean_absolute_difference_in_changes_between_members_as_percent_of_their_mean_size": 2.6}}}, {"quantity": "the guest's mean stiffness against being moved alone, as a change in per cent from that of the atom that it replaces", "methods_and_checks": ["Each value is from VASP's force constants in that method, our T-matrix for one defect, and phono3py's Boltzmann equation, with our own sum over the three lowest branches. HSE06 and PBEsol take part of their force constants from r²SCAN, so the three aren't independent. Scattering by free carriers is left out, and for dopants that give them the measured added resistivity is typically four times r²SCAN's. For other impurities r²SCAN's is typically off by a factor of 1.6, either way. Both missed our pass mark of 1.5."], "members": [{"member": "a charge of +1", "r²SCAN": 47.0, "HSE06": 49.0, "PBEsol": 44.0}, {"member": "a charge of −1", "r²SCAN": -40.0, "HSE06": -39.0, "PBEsol": -36.0}, {"member": "a charge of −3", "note": "In r²SCAN the guest has moved 0.7 Å off the site of the Al that it replaces, so it isn't a plain substitution.", "r²SCAN": -20.0, "HSE06": -18.0, "PBEsol": -22.0}], "agreement": {"margin": 2.0, "all methods": {"on_each_member's_sign": {"agree": 3, "disagree": 0}, "on_each_pair's_order": {"agree": 3, "disagree": 0}}, "HSE06 against r²SCAN": {"on_each_member's_sign": {"agree": 3, "disagree": 0}, "on_each_pair's_order": {"agree": 3, "disagree": 0}, "mean_difference": 1.67, "mean_absolute_difference_as_percent_of_the_mean_size": 4.7, "mean_absolute_difference_in_changes_between_members_as_percent_of_their_mean_size": 1.1}, "PBEsol against r²SCAN": {"on_each_member's_sign": {"agree": 3, "disagree": 0}, "on_each_pair's_order": {"agree": 3, "disagree": 0}, "mean_difference": -0.333, "mean_absolute_difference_as_percent_of_the_mean_size": 8.4, "mean_absolute_difference_in_changes_between_members_as_percent_of_their_mean_size": 8.0}}}]}